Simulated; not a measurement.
{"formula": "TaNb3Ir4", "space_group": "Pmma", "property": "Mössbauer parameters", "of": {"nucleus": "193Ir"}, "method": {"name": "r²SCAN", "program": "dft", "known_error": "These runs use's own PAW data, which differ from the ground state's."}, "notes": ["Spin–orbit coupling is left out, which can move the gradients at and beside Ta and Ir. In our tests it moved some heavy elements' by next to nothing, and Bi's in Bi₂Se₃ by over half.", "Where the asymmetry is near 1, the signs and Vzz's axis say little."], "caution": "Some of these results are doubtful; see the notes after them.", "values": {"sites": {"Ir1": {"isomer_shift_mm_per_s": 1.18, "quadrupole_splitting_mm_per_s": 0.88, "Vzz_1e21_V_per_m2": 5.13, "asymmetry": 0.86, "Vzz_axis": "at 32° to its shortest bond (to Nb)"}, "Ir2": {"isomer_shift_mm_per_s": 1.1, "quadrupole_splitting_mm_per_s": 0.37, "Vzz_1e21_V_per_m2": 2.41, "asymmetry": 0.1, "Vzz_axis": "at 80° to its shortest bond (to Ta)"}}, "mean_isomer_shift_mm_per_s": 1.14}, "structure": {"cell": {"a": 9.151, "b": 5.709, "c": 4.86}, "sites": [["Ta", "2a", 0, 0, 0], ["Nb", "2b", 0, 0.5, 0], ["Nb", "2e", 0.25, 0, 0.3715], ["Nb", "2f", 0.25, 0.5, 0.372], ["Ir", "4h", 0, 0.2493, 0.5], ["Ir", "4k", 0.25, 0.249, 0.8641]], "relaxed_in": "r²SCAN", "starting_structure": "a calculated one from the Alexandria database"}, "ground_state": {"method": "r²SCAN", "program": "dft", "energy_above_hull_meV_per_atom": 35, "magnetic_order": "none"}, "notes_on_the_results": {"notes": ["The parameters are for atoms at rest. Velocities are for the γ ray of 73 keV. The splitting has the sign of eQVzz, for the ground level's tabulated quadrupole moment Q of +751 mb (Stone, IAEA, INDC(NDS)-0833, 2021). A site's number counts its element's sites in the structure's order.", "At Ir2, a coarser mesh of k-points changes the quadrupole splitting by 0.05 mm/s.", "By Löwdin's projections in the DFT code, Ir1's d orbitals hold 7.92 electrons, and dxy + dx²−y² − (dxz + dyz)/2 − dz² is −0.01, with z along the axis of Vzz; Ir2's d orbitals hold 7.90 electrons, and dxy + dx²−y² − (dxz + dyz)/2 − dz² is −0.02, with z along the axis of Vzz. These counts move charge from anions to cations, so they compare only between sites with like neighbours, and to about 0.03 electron. A positive imbalance makes Vzz more positive, but uneven p orbitals, which aren't counted, often outweigh it.", "The isomer shift is against Ir metal, from the density at the nucleus by a straight line that is fitted to the measured shifts of 7 sites. So few sites make the known error itself unsure, and five of them are complex ions, which we calculated in salts of our own choice."]}, "run_times": {"this_property": ["r²SCAN single point with electric field gradients (16 atoms, 720 k-points): 4.6 min on 4 vCPUs (Intel Xeon).", "r²SCAN single point with electric field gradients on a coarser k-mesh as a check (16 atoms, 336 k-points): 2.7 min on 4 vCPUs (Intel Xeon).", "r²SCAN single point (16 atoms, 336 k-points): 35 s on 16 vCPUs (Intel Xeon).", "Together these used 39 vCPU-minutes."]}}